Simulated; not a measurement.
{"formula": "RbBaCu2F8", "space_group": "I-4", "property": "band gap", "method": {"name": "HSE06, without phonons or spin–orbit coupling", "program": "dft", "known_error": "In our tests on 44 magnetic insulators of 3d metals, HSE06 missed the measured gap, mostly an edge of absorption, by 0.7 eV on average, and was usually too wide."}, "notes": ["The least direct gap is taken within one spin.", "HSE06 can hold up moments and open a false gap in a compound of more than divalent copper that is really a metal.", "Coordinates of k are in the reciprocal axes of the conventional cell.", "The remaining notes are on the crystal's structure and ground state.", "Without a U, r²SCAN can turn an insulating oxide or halide with moments into a metal.", "r²SCAN can give a metal moments that are too large, or that the real one lacks, and can choose the wrong order."], "caution": "The crystal's structure or ground state is in some doubt; see the notes after the results.", "structure": {"cell": {"a": 5.989, "c": 10.195}, "sites": [["Rb", "2a", 0, 0, 0], ["Ba", "2c", 0, 0.5, 0.25], ["Cu", "2b", 0, 0, 0.5], ["Cu", "2d", 0, 0.5, 0.75], ["F", "8g", -0.0199, 0.2953, 0.4889], ["F", "8g", 0.1211, 0.7846, 0.7614]], "relaxed_in": "r²SCAN", "starting_structure": "a calculated one from the Alexandria database"}, "values": {"band_gap_eV": 0.83, "gap_type": "indirect", "valence_top_at": "zone-boundary point k = (0.5, 0, 0.5)", "conduction_bottom_at": "zone-boundary point k = (0, 0, 1)", "least_direct_gap_eV": 1.23, "least_direct_gap_at": "zone-boundary point k = (0, 0, 1)", "sizes_of_the_largest_moments_within_atomic_spheres_μB": {"Cu": 0.8}}, "ground_state": {"method": "r²SCAN", "program": "dft", "energy_above_hull_meV_per_atom": 109, "band_gap_eV": 0.0, "magnetic_order": "ferromagnetic", "kind_of_order_is_decided_in_this_method": false}, "notes_on_the_results": {"notes": ["Both edges belong to the majority spin.", "The structure was relaxed as a metal's, since r²SCAN leaves it no gap.", "The remaining notes are on the crystal's structure and ground state.", "The magnetic order is undecided, since the lowest states are too close to rank with confidence."]}, "run_times": {"this_property": ["HSE06 single point with band energies, 3 runs (12 atoms, 75 k-points, spin-polarised): from 37 s to 67 s (both of those: bands at 8 k-points) on 16 vCPUs, summing to 2.4 min.", "PBEsol+U single point, 2 runs (12 atoms, 16 k-points, spin-polarised): 5 to 6 s each on 4 vCPUs (AMD EPYC).", "PBEsol+U search for the lowest filling of the orbitals (12 atoms, 16 k-points, spin-polarised, light settings): 31 s on 4 vCPUs (AMD EPYC).", "Together these used 40 vCPU-minutes."]}}